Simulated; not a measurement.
{"formula": "Mg2VPd9", "space_group": "P4/mmm", "property": "magnetocrystalline anisotropy and orbital moments", "method": {"name": "r²SCAN with spin–orbit coupling, in the projected form, by second variation, summed by tetrahedra", "program": "dft", "known_error": "On 20 ferromagnetic metals in our tests, given their measured structures and orders, it had the measured easy direction for 16 and the anisotropy constant within a factor of two for 10, but another order can reverse its sign. r²SCAN has no unique form for spins that can tilt. On 60 random magnets with small cells, in the DFT code but with smearing, older PAW data and coarser k-meshes, the spin–orbit part in its multicollinear form, which we trust less, differed from the projected form's by a median of 21%, and had the other sign for 6. In the projected form, second variation came within 10% of self-consistent runs for 56 of the 58 of those that had both."}, "notes": ["In the calculated order, spins are opposed in all of the V–V pairs at 3.90 Å and in none at 5.51 Å. The real crystal's pattern can be another.", "The anisotropy is for 0 K, and includes the dipolar energy. We haven't tested the orbital moments against measurements.", "The remaining notes are on the crystal's structure and ground state.", "r²SCAN can give a metal moments that are too large, or that the real one lacks, and can choose the wrong order."], "values": {"anisotropy_constant_MJ_per_m3": -0.046, "anisotropy_energy_meV_per_magnetic_atom": -0.052, "easy_plane_at_right_angles_to": "c", "direction_is_clear_of_the_k_point_error": true, "orbital_moments_μB": {"spins along c": {"V": 0.019}, "spins along a": {"V": 0.018}}}, "structure": {"cell": {"a": 3.896, "c": 11.814}, "sites": [["Mg", "2g", 0, 0, 0.3334], ["V", "1a", 0, 0, 0], ["Pd", "1c", 0.5, 0.5, 0], ["Pd", "2e", 0, 0.5, 0.5], ["Pd", "2h", 0.5, 0.5, 0.3292], ["Pd", "4i", 0, 0.5, 0.1595]], "relaxed_in": "r²SCAN", "starting_structure": "a calculated one from the Alexandria database"}, "ground_state": {"method": "r²SCAN", "program": "dft", "energy_above_hull_meV_per_atom": 8, "magnetic_order": "antiferromagnetic"}, "notes_on_the_results": {"notes": ["Spin–orbit coupling is added to the collinear state by second variation. In r²SCAN the spin moments within atomic spheres are V ±1.56 μB.", "The spins lie in the plane at right angles to c. Along c they cost 0.052 meV per magnetic atom more, so K = −0.046 MJ/m³, to within about 0.013 from the k-points and how they are summed.", "In meV per magnetic atom, the energy along a less that along c is made of −0.0393 from spin–orbit coupling in second variation with smearing, −0.0173 from removing the smearing and +0.0047 from the dipolar fields between the atoms (without a sample's shape). Half the change in each element's spin–orbit energy is Mg +0.0000, V −0.0157, Pd −0.0263. That splits what two elements cause together equally between them, and would add up to the first part if second order were exact.", "Orbital moments are means over a site's atoms, projected on orthogonalised (Löwdin) atomic orbitals, in second variation, and positive where parallel to the atom's spin.", "The dipolar part is summed over the spin density of the run without spin–orbit coupling. It leaves out each atom's field on itself, taking an atom to be all the points that lie nearest to it. With touching spheres as the atoms, it would be +0.004 meV per magnetic atom, in place of +0.005.", "In its projected form, r²SCAN sees the spin density only along the direction that is being tested, so a tilt of the spins away from that direction has no exchange field.", "The finest k-mesh has 1,176 points. The directions' energies are summed on it by tetrahedra, which have no smearing but converge more slowly with the k-mesh. The density, the spin and orbital moments and the elements' shares have a Gaussian smearing of 0.1 eV. The PAW data and the cutoff, of 429 eV, are the defaults of the DFT code."]}, "run_times": {"this_property": ["r²SCAN single point (24 atoms, 147 k-points, spin-polarised): 27 s on 8 vCPUs (Intel Xeon).", "NumPy and SciPy, dipolar sum over the spin density: 11 s on 8 vCPUs (Intel Xeon).", "r²SCAN single point with force-theorem magnetic anisotropy, continued from the converged state (24 atoms, 147 k-points, 1,176-point k-mesh for the non-self-consistent bands, spin-polarised): 4.9 min on 8 vCPUs (Intel Xeon).", "Together these used 44 vCPU-minutes."]}}